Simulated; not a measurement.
{"formula": "Cm2SeS", "space_group": "R-3m", "property": "band gap", "method": {"name": "HSE06, without phonons or spin–orbit coupling", "program": "dft", "known_error": "In our tests HSE06 left no gap in two magnets that are measured to have one of about 1 eV or more."}, "notes": ["The calculation keeps the crystal's symmetry, so it could miss a gap that needs orbitals or charges to order, or atoms to pair.", "The remaining notes are on the crystal's structure and ground state.", "Nearly all the compounds of Cm from which the hull is built are copies of like elements' compounds, so a missing competing phase is likelier than usual.", "r²SCAN can choose the wrong magnetic order in a metal."], "caution": "The crystal's structure or ground state is in some doubt; see the notes after the results.", "structure": {"cell": {"a": 4.053, "c": 20.045}, "sites": [["Cm", "6c", 0, 0, 0.2429], ["Se", "3a", 0, 0, 0], ["S", "3b", 0, 0, 0.5]], "relaxed_in": "r²SCAN", "starting_structure": "a guess, made by putting other elements into another crystal's structure, with its cell estimated from like compounds, by learned potentials and a fit to DFT's volumes"}, "values": {"band_gap_eV": 0.0}, "ground_state": {"method": "r²SCAN", "program": "dft", "energy_above_hull_meV_per_atom": 0, "band_gap_eV": 0.0, "band_gap_with_spin_orbit_eV": 0.0, "magnetic_order": "antiferromagnetic"}, "notes_on_the_results": {"notes": ["The remaining notes are on the crystal's structure and ground state.", "In its magnetic order, a distortion strains the crystal by up to 0.7%, which is averaged out in the structure that is given."]}, "run_times": {"this_property": ["HSE06 single point with band energies, 2 runs (8 atoms, 80 k-points, bands at 11 k-points, spin-polarised): 6.4 to 14 min each on 16 vCPUs (Intel Xeon).", "PBEsol+U single point, 3 runs (8 atoms, 12 k-points, spin-polarised): 6 to 8 s each on 4 vCPUs (Intel Xeon), summing to 21 s.", "PBEsol+U search for the lowest filling of the orbitals (8 atoms, 12 k-points, spin-polarised, light settings): 16 s on 4 vCPUs (Intel Xeon).", "Together these used 5.6 vCPU-hours."]}}